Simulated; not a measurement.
{"formula": "Na3Sc2PuTe6", "space_group": "C2/m", "property": "orbital make-up of the electronic states", "method": {"name": "r²SCAN+rVV10, with Löwdin's projections of the states", "program": "our DFT code", "known_error": "In our tests on 61 crystals, our DFT code and VASP agreed within 0.05 eV on a centre and 1 point on a share nine times in ten, but another choice of orbitals often changes a share by 10 to 60% of itself, and typically moves a centre by 0.1 eV, or by 0.3 for an early metal's d and 0.7 for a metal's p."}, "notes": ["Our DFT code projects the states on free atoms' orbitals, made orthogonal by Löwdin's method, and our own script averages over energy, so counts and shares are approximate.", "A shell's centre is the mean energy of the middle 80% of its filled states, over all its element's atoms, and its marks are the means around their 10% and 90% points. Its count includes its share of the bonds, so a formally empty shell has one too.", "Energies are from the valence-band top, and states are counted down to −12 eV, or −17 for Sc 3d, Pu 6d, Te 5s and Te 5p. A shell may have gaps between its marks, so its centre is a mean and needn't be a level. Weight in a distant band can pull a mark far out, and the centre too.", "In reality the 5f states of Pu are much changed by spin–orbit coupling and by correlation, which are left out, so their figures are only a rough guide.", "The shares of the highest filled and the lowest empty state are means over any states that are degenerate with them. Those within 0.3 eV can differ, since a flatter band nearby can outweigh that state.", "The rest of the states lies in shells that aren't named, such as most elements' outer s, or in no orbital, as between the atoms. Most metals' empty p shells aren't projected on, so their neighbours' counts and shares take in part of that weight.", "The d shells of Sc and Pu are wide enough to take in part of the neighbours' states, so their weight in the filled states can be too high.", "These states are calculated without spin–orbit coupling, which would split Te 5p.", "The remaining notes are on the crystal's structure and ground state.", "A partly filled 5f shell has several states in r²SCAN, and a calculation can end in one that is up to 0.1 eV per atom above the lowest, with another gap and another ranking of the magnetic orders.", "With moments on an open 5f shell, the gap in r²SCAN+rVV10 was typically one to two thirds of HSE06's in our tests, both without spin–orbit coupling, which may narrow them.", "r²SCAN+rVV10 can choose the wrong magnetic order, or give one to a crystal that really has none."], "caution": "The crystal's structure or ground state is in some doubt; see the notes after the results.", "values": {"filled_shells": {"Sc 3d": {"electrons_per_atom": 1.6, "centre_eV": -2.23, "lower_mark_eV": null, "upper_mark_eV": -1.2}, "Pu 6d": {"electrons_per_atom": 2.2, "centre_eV": null, "lower_mark_eV": null, "upper_mark_eV": -1.5}, "Pu 5f": {"electrons_per_atom": 5.4, "centre_eV": -0.74, "lower_mark_eV": -1.8, "upper_mark_eV": -0.2}, "Te 5s": {"electrons_per_atom": 1.7, "centre_eV": -10.62, "lower_mark_eV": -11.1, "upper_mark_eV": -9.8}, "Te 5p": {"electrons_per_atom": 4.8, "centre_eV": -2.21, "lower_mark_eV": -3.5, "upper_mark_eV": -1.0}}, "shares_within_0.3_eV_of_the_valence_band_top_percent": {"Pu 5f": 81, "Te 5p": 16, "Sc 3d": 2, "the rest": 1}, "shares_within_0.3_eV_of_the_conduction_band_bottom_percent": {"Pu 5f": 83, "Te 5p": 9, "Sc 3d": 6, "the rest": 2}, "shares_of_the_highest_filled_state_percent": {"Te 5p": 74, "Pu 5f": 22, "Sc 3d": 3, "the rest": 1}, "shares_of_the_lowest_empty_state_percent": {"Pu 5f": 89, "Sc 3d": 6, "Te 5p": 4, "the rest": 2}}, "structure": {"cell": {"a": 7.457, "b": 13.005, "c": 7.791, "beta": 108.88}, "sites": [["Na", "2a", 0, 0, 0], ["Na", "4g", 0, 0.3398, 0], ["Sc", "4h", 0, 0.1677, 0.5], ["Pu", "2d", 0, 0.5, 0.5], ["Te", "4i", 0.2259, 0, 0.7271], ["Te", "8j", 0.2512, 0.3247, 0.7286]], "relaxed_in": "r²SCAN+rVV10", "starting_structure": "a calculated one from the Alexandria database"}, "ground_state": {"method": "r²SCAN+rVV10", "program": "our DFT code", "energy_above_hull_meV_per_atom": 7, "magnetic_order": "antiferromagnetic"}, "notes_on_the_results": {"notes": ["Part of Pu 6d lies far down, among the s bands, which pull its lower mark down to −10.7 eV, and can pull its centre too, which comes out at −3.89 eV, so neither is given as a value.", "Part of Sc 3d lies far down, among the s bands, which pull its lower mark down to −6.5 eV, so that isn't given as a value.", "The remaining notes are on the crystal's structure and ground state.", "The ground state's moments on plutonium are the spins alone, without the orbital moments that spin–orbit coupling brings. The real moments on plutonium, and their order, may be quite different, or they may vanish.", "The ground state's band edges weren't searched for again with spin–orbit coupling, so its gap with that may be too wide."]}, "run_times": {"this_property": ["Our DFT code, r²SCAN+rVV10 single point with density of states (24 atoms, 48 k-points, 280-point k-mesh for the density of states, spin-polarised): 6.0 min on 32 vCPUs (AMD EPYC)."]}}